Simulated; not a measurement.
{"formula": "FeAsP", "space_group": "P2_1/c", "property": "orbital make-up of the electronic states", "method": {"name": "r²SCAN, with Löwdin's projections of the states", "program": "our DFT code", "known_error": "In our tests on 61 crystals, our DFT code and VASP agreed within 0.05 eV on a centre and 1 point on a share nine times in ten, but another choice of orbitals often changes a share by 10 to 60% of itself, and typically moves a centre by 0.1 eV, or by 0.3 for an early metal's d and 0.7 for a metal's p."}, "notes": ["Our DFT code projects the states on free atoms' orbitals, made orthogonal by Löwdin's method, and our own script averages over energy, so counts and shares are approximate.", "A shell's centre is the mean energy of the middle 80% of its filled states, over all its element's atoms, and its marks are the means around their 10% and 90% points. Its count includes its share of the bonds, so a formally empty shell has one too.", "Energies are from the valence-band top, and states are counted down to −12 eV, or −17 for As 4s, As 4p and P 3p. A shell may have gaps between its marks, so its centre is a mean and needn't be a level. Weight in a distant band can pull a mark far out, and the centre too.", "The shares of the highest filled and the lowest empty state are means over any states that are degenerate with them. Those within 0.3 eV can differ, since a flatter band nearby can outweigh that state.", "The rest of the states lies in shells that aren't named, such as most elements' outer s, or in no orbital, as between the atoms. Most metals' empty p shells aren't projected on, so their neighbours' counts and shares take in part of that weight.", "The remaining notes are on the crystal's structure and ground state.", "r²SCAN puts the magnetic metals Cr, Fe and Co too low in energy beside many of their compounds, so one that has been made can seem unstable, most of all where that element is among its competing phases."], "values": {"filled_shells": {"Fe 3d": {"electrons_per_atom": 7.0, "centre_eV": -1.51, "lower_mark_eV": -4.0, "upper_mark_eV": -0.3}, "As 4s": {"electrons_per_atom": 1.7, "centre_eV": -10.82, "lower_mark_eV": -13.6, "upper_mark_eV": -5.3}, "As 4p": {"electrons_per_atom": 3.4, "centre_eV": -3.61, "lower_mark_eV": -8.6, "upper_mark_eV": -0.9}, "P 3p": {"electrons_per_atom": 3.4, "centre_eV": -3.7, "lower_mark_eV": -8.2, "upper_mark_eV": -1.1}}, "shares_within_0.3_eV_of_the_valence_band_top_percent": {"Fe 3d": 78, "As 4p": 11, "P 3p": 8, "the rest": 3}, "shares_within_0.3_eV_of_the_conduction_band_bottom_percent": {"Fe 3d": 78, "As 4p": 12, "P 3p": 7, "As 4s": 1, "the rest": 2}, "shares_of_the_highest_filled_state_percent": {"Fe 3d": 36, "As 4p": 33, "P 3p": 22, "As 4s": 1, "the rest": 7}, "shares_of_the_lowest_empty_state_percent": {"Fe 3d": 79, "As 4p": 12, "P 3p": 8, "the rest": 1}}, "structure": {"cell": {"a": 5.595, "b": 5.799, "c": 5.807, "beta": 118.77}, "sites": [["Fe", "4e", 0.2399, 0.0064, 0.4917], ["As", "4e", 0.3353, 0.6311, 0.6659], ["P", "4e", 0.1592, 0.1372, 0.8147]], "relaxed_in": "r²SCAN", "starting_structure": "a calculated one from the Alexandria database"}, "ground_state": {"method": "r²SCAN", "program": "our DFT code", "energy_above_hull_meV_per_atom": 33, "magnetic_order": "none"}, "notes_on_the_results": {"notes": ["The remaining notes are on the crystal's structure and ground state.", "At its size, the gap in r²SCAN is typically 20 to 40% too narrow, by our tests, and can be under half the real one."]}, "run_times": {"this_property": ["Our DFT code, r²SCAN single point with density of states (12 atoms, 180 k-points, 1,320-point k-mesh for the density of states): 36 s on 16 vCPUs (AMD EPYC)."]}}